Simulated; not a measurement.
{"formula": "NiZn2In", "space_group": "Cmcm", "property": "electric field gradients and quadrupole couplings", "method": {"name": "r²SCAN", "program": "our DFT code", "known_error": "In our tests on 74 crystals, 83 quadrupole couplings of various elements lay typically 10% from the measured ones, and within 25% four times in five, though small ones can be far off."}, "notes": ["The gradients are for atoms at rest. Vzz is the tensor's principal value of largest size. A coupling is the size of eQVzz/h, for the isotope's tabulated quadrupole moment Q (Stone, IAEA, INDC(NDS)-0833, 2021).", "Spin–orbit coupling is left out, which can move the gradients at and beside In. In our tests it moved some heavy elements' by next to nothing, and Bi's in Bi₂Se₃ by over half.", "The gradient at Ni is less sure than the known error says. In our repeats of gradients over 0.3 × 10²¹ V/m² that passed our other checks, our DFT code's and VASP's sizes differed by over a quarter at 17 of 48 sites of Ni and 12 of 44 of Ir, against 4% of all others."], "caution": "Some of these results are doubtful; see the notes after them.", "structure": {"cell": {"a": 3.82, "b": 8.727, "c": 7.53}, "sites": [["Ni", "4c", 0, 0.2516, 0.25], ["Zn", "8f", 0, 0.3424, 0.5625], ["In", "4c", 0, 0.9559, 0.25]], "relaxed_in": "r²SCAN", "starting_structure": "a calculated one from the Alexandria database"}, "values": {"sites": {"Ni": {"Vzz_1e21_V_per_m2": -1.76, "asymmetry": 0.18, "isotope": "61Ni", "quadrupole_coupling_size_MHz": 6.88, "highest_NQR_line_MHz": 3.46}, "Zn": {"Vzz_1e21_V_per_m2": 4.89, "asymmetry": 0.56, "isotope": "67Zn", "quadrupole_coupling_size_MHz": 14.4, "highest_NQR_line_MHz": 4.11}, "In": {"Vzz_1e21_V_per_m2": 19.1, "asymmetry": 0.84, "Vzz_axis": "along c", "isotope": "115In", "quadrupole_coupling_size_MHz": 356, "highest_NQR_line_MHz": 55.7}}}, "ground_state": {"method": "r²SCAN", "program": "our DFT code", "energy_above_hull_meV_per_atom": 92, "magnetic_order": "none"}, "notes_on_the_results": {"notes": ["By Löwdin's projections, In's p orbital along the axis of Vzz holds 0.81 electrons, and the two across it 1.00 each on average. These counts move charge from anions to cations, so they compare only between sites with like neighbours, and to about 0.03 electron. In our tests an imbalance of under 0.2 electron followed the gradient poorly.", "At Ni and Zn, a coarser mesh of k-points may change the gradient by up to a quarter, or by 0.04 × 10²¹ V/m² where it is small.", "Where the asymmetry is near 1, Vzz's sign and axis say little."]}, "run_times": {"this_property": ["Our DFT code, r²SCAN single point with electric field gradients, 2 runs (8 atoms): 15 s (1,512 k-points) and 30 s (3,456 k-points) on 16 vCPUs (AMD EPYC).", "Our DFT code, r²SCAN single point (8 atoms, 800 k-points): 41 s on 4 vCPUs (AMD EPYC).", "Together these used 15 vCPU-minutes."]}}